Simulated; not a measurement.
{"material": "monolayer WSi₂N₄ on Cu(111)", "family": "contacts to monolayer semiconductors", "design": {"channel": "WSi2N4", "contact": "Cu", "face": null}, "system": "monolayer WSi₂N₄ on Cu(111)", "channel": "WSi₂N₄", "contact": "Cu", "contact_structure": "fcc", "contact_face": "(111)", "method": "One unstrained sheet on a slab of the contact, relaxed in r²SCAN+rVV10 by our DFT code, with 0.1 eV of Gaussian smearing, from a structure that the learned potential PET-MAD had chosen and relaxed. The free sheet's HSE06 band edges, with spin–orbit shifts from r²SCAN in VASP, are placed by the electrostatic potential at the sheet's innermost atoms. The values are the cells' weighted mean.", "check_against_measurements": {"summary": "Against published spectra of 18 monolayers on clean conductors (such as those of Bruix et al.), hole barriers were 0.20 eV off (root mean square, and 0.64 at worst), and the change from one channel to another 0.13 eV off, while three monolayer transistors' electron barriers (Xing et al. and Liu et al.) were 0.16 to 0.63 eV under the calculated ones. The change from one contact to another is much less sure: in those spectra it was 0.23 eV off, no better than predicting no change (0.20), and in devices, mostly of thicker flakes that were calculated as one sheet, it was 0.34 eV off against 0.42, a gain that rests on one laboratory's series, with only 5 of 14 large calculated changes measured at half their size or more. One more measured contact gave no result, as its relaxation didn't settle. A later comparison, with one spectrum each of MoSSe, WSSe, PtTe₂, phosphorene, arsenene and PbI₂ (such as that of Sakano et al.), was worse: their hole barriers were 0.38 eV off (0.73 for phosphorene), and a change of channel 0.41 eV, against 0.73 for predicting none. Beyond those, only the dichalcogenides of Mo and W, PtSe₂, InSe and GaSe were compared. The other properties, the metallic compounds and most of the other contacts weren't.", "properties": {"electron barrier": {"bar": "missed, with an error of 0.23 eV in a change of contact in spectra, against 0.20 for predicting no change, though it met the bar in devices and, over all the spectra, for a change of channel", "least_change_taken_as_resolved": "0.45 eV"}, "hole barrier": {"bar": "missed, with an error of 0.23 eV in a change of contact in spectra, against 0.20 for predicting no change, though it met the bar in devices and, over all the spectra, for a change of channel", "least_change_taken_as_resolved": "0.45 eV"}}, "failed": {"a barrier's change between two contacts, against spectra": "an error in a change of 0.23 eV, against a bar of 0.40 and 0.20 for predicting no change, though it beat that against devices"}}, "limits": "This is an ideal, clean and static contact to an undoped sheet, unlike a metal that is evaporated straight onto one. The free sheet's edges are moved rigidly, which leaves out the contact's screening of the gap and the mixing of their states. Barriers read from transistors can be far lower. Only pure Fe, Co and Ni have spin, and no charge density wave is looked for, though a contact's free top layer can relax into one. The sheet can shift one thin slab's work function by up to about 0.3 eV.", "definitions": "The electron barrier is the sheet's conduction edge less the Fermi level, and the hole barrier the Fermi level less its valence edge. The spacing is between the two facing planes of atoms. The work of separation parts the two without letting either relax.", "free_sheet": {"structure": "MoSi₂N₄ type (α₁)", "lattice_A": [2.892, 2.892], "ionisation_energy_eV": 5.548, "electron_affinity_eV": 2.854}, "values": {"electron_barrier_eV": 1.258, "hole_barrier_eV": 1.436, "work_function_of_slab_underside_eV": 4.953, "vacuum_level_change_on_adding_sheet_eV": -0.842, "rigid_work_of_separation_J_per_m2": 0.429, "spacing_between_outer_planes_A": 3.2}, "cells": [{"contact_thickness": "5 planes", "contact_strains": [-0.0054, -0.0054], "area_A2": 21.73, "weight": 0.5, "values": {"electron_barrier_eV": 1.234, "hole_barrier_eV": 1.46, "work_function_of_slab_underside_eV": 4.943, "vacuum_level_change_on_adding_sheet_eV": -0.853, "rigid_work_of_separation_J_per_m2": 0.434, "spacing_between_outer_planes_A": 3.182}, "largest_force_eV_per_A": 0.02, "structure_from_learned_potential": {"cell_A": [[0.0, 5.009, 0.0], [-4.338, -2.504, 0.0], [0.0, 0.0, 32.016]], "symbols": ["W", "N", "Si", "N", "N", "Si", "N", "W", "N", "Si", "N", "N", "Si", "N", "W", "N", "Si", "N", "N", "Si", "N", "Cu", "Cu", "Cu", "Cu", "Cu", "Cu", "Cu", "Cu", "Cu", "Cu", "Cu", "Cu", "Cu", "Cu", "Cu", "Cu", "Cu", "Cu", "Cu", "Cu"], "positions_A": [[-2.899, 4.179, 21.512], [-2.901, 5.848, 22.781], [-2.903, 5.846, 24.508], [-1.456, 5.012, 25.015], [-2.903, 5.846, 20.239], [-2.896, 5.847, 18.523], [-1.45, 5.012, 18.025], [-0.008, 4.18, 21.512], [-0.009, 5.849, 22.781], [-0.011, 5.846, 24.508], [1.436, 5.012, 25.015], [-0.008, 5.853, 20.239], [-0.004, 5.846, 18.523], [1.442, 5.012, 18.025], [-1.454, 6.683, 21.512], [-1.455, 8.353, 22.781], [-1.457, 8.351, 24.508], [-0.01, 7.517, 25.016], [-1.449, 8.351, 20.239], [-1.45, 8.351, 18.523], [-0.004, 7.516, 17.992], [0.002, 2.509, 15.309], [-2.167, 1.256, 15.194], [0.002, 0.005, 15.194], [-2.166, -1.247, 15.193], [-3.615, 1.252, 13.174], [-1.446, 2.504, 13.174], [-3.615, -1.252, 13.174], [-1.446, 0.0, 13.174], [-2.892, 2.504, 11.116], [-0.723, 3.757, 11.116], [-2.892, 0.0, 11.116], [-0.723, 1.252, 11.116], [-2.169, -1.252, 9.054], [0.0, 0.0, 9.054], [-2.169, 1.252, 9.054], [0.0, 2.504, 9.054], [-1.446, 0.0, 7.0], [-3.615, -1.252, 7.0], [-1.446, 2.504, 7.0], [-3.615, 1.252, 7.0]]}, "structure_after_dft": {"cell_A": [[0.0, 5.009, 0.0], [-4.338, -2.504, 0.0], [0.0, 0.0, 32.016]], "symbols": ["W", "N", "Si", "N", "N", "Si", "N", "W", "N", "Si", "N", "N", "Si", "N", "W", "N", "Si", "N", "N", "Si", "N", "Cu", "Cu", "Cu", "Cu", "Cu", "Cu", "Cu", "Cu", "Cu", "Cu", "Cu", "Cu", "Cu", "Cu", "Cu", "Cu", "Cu", "Cu", "Cu", "Cu"], "positions_A": [[-2.905, 4.172, 21.661], [-2.905, 5.842, 22.912], [-2.905, 5.842, 24.646], [-1.459, 5.007, 25.14], [-2.905, 5.842, 20.41], [-2.905, 5.842, 18.676], [-1.459, 5.007, 18.191], [-0.013, 4.172, 21.661], [-0.013, 5.842, 22.912], [-0.013, 5.842, 24.646], [1.433, 5.007, 25.14], [-0.013, 5.843, 20.41], [-0.013, 5.842, 18.676], [1.433, 5.007, 18.191], [-1.459, 6.677, 21.661], [-1.459, 8.346, 22.912], [-1.459, 8.346, 24.646], [-0.013, 7.511, 25.14], [-1.458, 8.346, 20.41], [-1.459, 8.346, 18.676], [-0.013, 7.512, 18.186], [-0.0, 2.504, 15.026], [-2.168, 1.253, 15.002], [0.0, -0.001, 15.002], [-2.17, -1.252, 15.001], [-3.615, 1.252, 12.964], [-1.446, 2.504, 12.964], [-3.615, -1.252, 12.964], [-1.446, 0.0, 12.964], [-2.892, 2.504, 10.921], [-0.723, 3.757, 10.921], [-2.892, 0.0, 10.921], [-0.723, 1.252, 10.921], [-2.169, -1.252, 8.874], [0.0, 0.0, 8.874], [-2.169, 1.252, 8.874], [0.0, 2.504, 8.874], [-1.446, 0.0, 6.828], [-3.615, -1.252, 6.828], [-1.446, 2.504, 6.828], [-3.615, 1.252, 6.828]]}}, {"contact_thickness": "6 planes", "contact_strains": [-0.0054, -0.0054], "area_A2": 21.73, "weight": 0.5, "values": {"electron_barrier_eV": 1.281, "hole_barrier_eV": 1.413, "work_function_of_slab_underside_eV": 4.964, "vacuum_level_change_on_adding_sheet_eV": -0.83, "rigid_work_of_separation_J_per_m2": 0.423, "spacing_between_outer_planes_A": 3.219}, "largest_force_eV_per_A": 0.018, "structure_from_learned_potential": {"cell_A": [[0.0, 5.009, 0.0], [-4.338, -2.504, 0.0], [0.0, 0.0, 34.094]], "symbols": ["W", "N", "Si", "N", "N", "Si", "N", "W", "N", "Si", "N", "N", "Si", "N", "W", "N", "Si", "N", "N", "Si", "N", "Cu", "Cu", "Cu", "Cu", "Cu", "Cu", "Cu", "Cu", "Cu", "Cu", "Cu", "Cu", "Cu", "Cu", "Cu", "Cu", "Cu", "Cu", "Cu", "Cu", "Cu", "Cu", "Cu", "Cu"], "positions_A": [[-5.065, 2.926, 23.591], [-5.067, 4.595, 24.86], [-5.068, 4.594, 26.587], [-3.622, 3.759, 27.094], [-5.069, 4.593, 22.318], [-5.062, 4.594, 20.602], [-3.616, 3.759, 20.103], [-2.173, 2.927, 23.591], [-2.175, 4.596, 24.86], [-2.176, 4.594, 26.587], [-0.73, 3.76, 27.094], [-2.173, 4.6, 22.318], [-2.17, 4.594, 20.602], [-0.724, 3.759, 20.104], [-3.62, 5.43, 23.59], [-3.62, 7.1, 24.86], [-3.622, 7.098, 26.587], [-2.176, 6.264, 27.094], [-3.615, 7.098, 22.318], [-3.616, 7.098, 20.602], [-2.17, 6.264, 20.071], [0.002, 2.509, 17.27], [-2.167, 1.257, 17.385], [0.002, 0.005, 17.27], [-2.168, -1.247, 17.27], [-3.615, 1.252, 15.25], [-1.446, 2.504, 15.25], [-3.615, -1.252, 15.25], [-1.446, 0.0, 15.25], [-2.892, 2.504, 13.189], [-0.723, 3.757, 13.189], [-2.892, 0.0, 13.189], [-0.723, 1.252, 13.189], [-2.169, -1.252, 11.12], [0.0, 0.0, 11.12], [-2.169, 1.252, 11.12], [0.0, 2.504, 11.12], [-1.446, 0.0, 9.054], [-3.615, -1.252, 9.054], [-1.446, 2.504, 9.054], [-3.615, 1.252, 9.054], [-0.723, 1.252, 7.0], [-2.892, 0.0, 7.0], [-0.723, 3.757, 7.0], [-2.892, 2.504, 7.0]]}, "structure_after_dft": {"cell_A": [[0.0, 5.009, 0.0], [-4.338, -2.504, 0.0], [0.0, 0.0, 34.094]], "symbols": ["W", "N", "Si", "N", "N", "Si", "N", "W", "N", "Si", "N", "N", "Si", "N", "W", "N", "Si", "N", "N", "Si", "N", "Cu", "Cu", "Cu", "Cu", "Cu", "Cu", "Cu", "Cu", "Cu", "Cu", "Cu", "Cu", "Cu", "Cu", "Cu", "Cu", "Cu", "Cu", "Cu", "Cu", "Cu", "Cu", "Cu", "Cu"], "positions_A": [[-5.068, 2.922, 23.766], [-5.068, 4.592, 25.017], [-5.068, 4.592, 26.752], [-3.622, 3.757, 27.245], [-5.068, 4.591, 22.515], [-5.068, 4.592, 20.78], [-3.622, 3.757, 20.294], [-2.176, 2.922, 23.766], [-2.176, 4.592, 25.017], [-2.176, 4.592, 26.752], [-0.73, 3.757, 27.245], [-2.176, 4.592, 22.515], [-2.176, 4.592, 20.78], [-0.73, 3.757, 20.294], [-3.622, 5.426, 23.766], [-3.622, 7.096, 25.017], [-3.622, 7.096, 26.752], [-2.176, 6.261, 27.245], [-3.621, 7.096, 22.515], [-3.622, 7.096, 20.78], [-2.176, 6.261, 20.29], [0.001, 2.505, 17.068], [-2.169, 1.252, 17.09], [-0.001, 0.001, 17.068], [-2.169, -1.253, 17.068], [-3.615, 1.252, 15.033], [-1.446, 2.504, 15.033], [-3.615, -1.252, 15.033], [-1.446, 0.0, 15.033], [-2.892, 2.504, 12.984], [-0.723, 3.757, 12.984], [-2.892, 0.0, 12.984], [-0.723, 1.252, 12.984], [-2.169, -1.252, 10.932], [0.0, 0.0, 10.932], [-2.169, 1.252, 10.932], [0.0, 2.504, 10.932], [-1.446, 0.0, 8.881], [-3.615, -1.252, 8.881], [-1.446, 2.504, 8.881], [-3.615, 1.252, 8.881], [-0.723, 1.252, 6.836], [-2.892, 0.0, 6.836], [-0.723, 3.757, 6.836], [-2.892, 2.504, 6.836]]}}], "run_times": ["starting structure from the learned potential PET-MAD, 2 runs (41 to 45 atoms): 50 to 52 s each on 16 vCPUs (AMD EPYC).", "r²SCAN+rVV10 relaxation in our DFT code, 2 runs (41 to 45 atoms): 503 to 706 s each on 16 vCPUs (AMD EPYC, Intel Xeon).", "r²SCAN+rVV10 single point in our DFT code, 2 runs (41 to 45 atoms): 130 to 184 s each on 16 vCPUs (AMD EPYC).", "r²SCAN+rVV10 single points on the whole and its two parts in our DFT code, 2 runs (41 to 45 atoms): 69 to 92 s each on 16 vCPUs (AMD EPYC)."]}